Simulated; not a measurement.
{"formula": "Ca3Ru2Ge7", "space_group": "Cmmm", "property": "electric field gradients and quadrupole couplings", "method": {"name": "r²SCAN", "program": "dft", "known_error": "In our tests on 74 crystals, 83 quadrupole couplings of various elements lay typically 10% from the measured ones, and within 25% four times in five, though small ones can be far off."}, "notes": ["The gradients are for atoms at rest. Vzz is the tensor's principal value of largest size. A coupling is the size of eQVzz/h, for the isotope's tabulated quadrupole moment Q (Stone, IAEA, INDC(NDS)-0833, 2021). A site's number counts its element's sites in the structure's order."], "caution": "Some of these results are doubtful; see the notes after them.", "structure": {"cell": {"a": 4.191, "b": 25.752, "c": 4.438}, "sites": [["Ca", "2a", 0, 0, 0], ["Ca", "4j", 0, 0.3177, 0.5], ["Ru", "4i", 0, 0.1267, 0], ["Ge", "2c", 0.5, 0, 0.5], ["Ge", "4i", 0, 0.2205, 0], ["Ge", "4i", 0, 0.4184, 0], ["Ge", "4j", 0, 0.0857, 0.5]], "relaxed_in": "r²SCAN", "starting_structure": "a calculated one from the Alexandria database"}, "values": {"sites": {"Ca1": {"Vzz_1e21_V_per_m2": 1.59, "asymmetry": 0.85, "Vzz_axis": "along c", "isotope": "43Ca", "quadrupole_coupling_size_MHz": 1.57, "highest_NQR_line_MHz": 0.31}, "Ca2": {"Vzz_1e21_V_per_m2": 0.85, "asymmetry": 0.16, "Vzz_axis": "along b", "isotope": "43Ca", "quadrupole_coupling_size_MHz": 0.835, "highest_NQR_line_MHz": 0.179}, "Ru": {"Vzz_1e21_V_per_m2": -4.13, "asymmetry": 0.27, "isotope": "101Ru", "quadrupole_coupling_size_MHz": 46.0, "highest_NQR_line_MHz": 13.6}, "Ge1": {"Vzz_1e21_V_per_m2": 4.77, "asymmetry": 0.08, "isotope": "73Ge", "quadrupole_coupling_size_MHz": 22.6, "highest_NQR_line_MHz": 3.76}, "Ge2": {"Vzz_1e21_V_per_m2": 9.16, "asymmetry": 0.67, "isotope": "73Ge", "quadrupole_coupling_size_MHz": 43.4, "highest_NQR_line_MHz": 6.97}, "Ge3": {"Vzz_1e21_V_per_m2": 22.5, "asymmetry": 0.19, "isotope": "73Ge", "quadrupole_coupling_size_MHz": 106, "highest_NQR_line_MHz": 17.7}, "Ge4": {"Vzz_1e21_V_per_m2": 16.3, "asymmetry": 0.54, "isotope": "73Ge", "quadrupole_coupling_size_MHz": 77.2, "highest_NQR_line_MHz": 12.6}}}, "ground_state": {"method": "r²SCAN", "program": "dft", "energy_above_hull_meV_per_atom": 103, "magnetic_order": "none"}, "notes_on_the_results": {"notes": ["At Ru, Ge1, Ge2, Ge3 and Ge4, a coarser mesh of k-points may change the gradient by up to a quarter, or by 0.04 × 10²¹ V/m² where it is small.", "Where the asymmetry is near 1, Vzz's sign and axis say little."]}, "run_times": {"this_property": ["r²SCAN single point with electric field gradients, 2 runs (12 atoms): 18 s (495 k-points) and 28 s (810 k-points) on 16 vCPUs (Intel Xeon)."]}}